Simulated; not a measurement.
{"formula": "ZrZnSb2", "space_group": "Amm2", "property": "optical response and colour of a metal", "method": {"name": "r²SCAN", "program": "dft", "known_error": "In our tests on 21 metals, its reflectance near 633 nm missed the measured one by 4 percentage points in the median, but by 19 to 28 in copper, TiN and AuAl₂, and in an earlier test by 38 in VN."}, "notes": ["The spectrum is that of independent particles, without local fields or spin–orbit coupling. The free electrons' damping isn't calculated, but taken as 0.1 eV. The transitions between bands are smeared by 0.1 eV, and their lifetimes, which would smooth peaks and dips, are left out.", "A reflectance is a flat surface's at normal incidence, and the colour is that of its mirror reflection in daylight. They and ε are means over polarisations. The film is free-standing and has that mean ε, and the sunlight is AM1.5G. The sphere is far smaller than the wavelength, and a value for a range is a mean over photon energy. The dip is the lowest clear local minimum from 390 to 750 nm, and its place is only rough.", "The lowest plasmon is taken as the first energy at which ε₁ rises through zero with an ε₂ under 2, or under 5 if that zero is sharp. The strongest peak of energy loss can lie far higher. Over 8 eV ε₁ often grazes zero, so the plasmon can be many eV wide, and another zero could have counted. Its energy hasn't been tested against measurement."], "values": {"unscreened_plasma_energy_of_free_electrons_eV": 5.03, "least_unscreened_plasma_energy_over_polarisations_eV": 4.05, "polarisation_of_plasmon_and_onset": "along a", "lowest_plasmon_eV": 16.24, "interband_onset_eV": null, "reflectance_percent": {"450 nm": 48, "550 nm": 54, "633 nm": 51, "650 nm": 50}, "permittivity_at_633_nm": {"ε1": 6.7, "ε2": 20}, "dip_in_reflectance": {"wavelength_nm": 400, "reflectance_percent": 46}, "interband_ε2": {"0.5 eV": 57, "0.75 eV": 30, "1 eV": 22, "1.25 eV": 16, "1.5 eV": 15, "2 eV": 21, "3 eV": 15, "5 eV": 9.9}, "colour_CIELAB": {"L*": 78, "a*": -3, "b*": 4, "C*": 5}, "sunlight_absorbed_by_an_opaque_piece_percent": 44, "daylight_through_a_10_nm_film_percent": 22, "width_of_hyperbolic_range_eV": 0.0, "absorption_of_a_small_sphere_in_water_um2_per_um3": {"400 to 700 nm": 14, "700 to 1350 nm": 6.9}, "mean_interband_ε2_from_800_to_2500_nm": 25}, "structure": {"cell": {"a": 4.081, "b": 3.905, "c": 11.291}, "sites": [["Zr", "2a", 0, 0, 0], ["Zn", "2b", 0.5, 0, 0.1856], ["Sb", "2a", 0, 0, 0.7077], ["Sb", "2b", 0.5, 0, 0.4248]], "relaxed_in": "r²SCAN", "starting_structure": "a calculated one from the Alexandria database"}, "ground_state": {"method": "r²SCAN", "program": "dft", "energy_above_hull_meV_per_atom": 65, "magnetic_order": "none"}, "notes_on_the_results": {"notes": ["The free electrons' plasma energy is 5.03 eV (5.6 along a, 5.3 along b and 4.1 along c). The plasmon is given for light polarised along a, where the crystal conducts best. That polarisation's ε₁ first rises through zero at 1.56 eV, but with an ε₂ of 15 that is too damped to count as a plasmon. The lowest zero that is sharp, or has little loss, is the plasmon at 16.24 eV.", "Up to 8 eV, the mean ε₂ of the transitions between bands has local peaks of 61 at 0.4 eV and 21 at 2.1 eV. For light polarised along a, the ε₂ of the transitions between bands is already over 1 at 0.3 eV, the lowest energy that is looked at, so no onset is given. A clear window, in which it stays under 1 just above the plasmon, is looked for only where the plasmon lies under 5 eV.", "At 633 nm, depending on the polarisation, it reflects 51% along a, 55% along b and 46% along c, a contrast of 9 points.", "Between 0.5 and 5 eV, a small sphere of it in water absorbs with its most prominent peak at 1.48 eV, where its cross-section for each volume is 9.2 μm² per μm³ and ε is −2.2 + 15i for the polarisation that absorbs most. By 5 eV that cross-section has risen further, to 52. The sphere's plasmon needs ε₁ near −3.5 and a small ε₂.", "From 2.04 eV to 2.93 eV, ε₁ is negative for one polarisation and positive for another, and that is the widest of several such stretches. But to count as hyperbolic it has to be larger in size than ε₂ in both, and no such range is 0.05 eV wide. Within that stretch it comes nearest at 2.60 eV, where ε is −3.8 + 15i along a, −1.4 + 14i along b and 6.2 + 19i along c.", "The remaining notes are on the crystal's structure and ground state.", "The crystal's relaxation began in space group Pm with 4 atoms in the primitive cell, and ended within 0.03 Å of the higher symmetry of space group Amm2."]}, "run_times": {"this_property": ["r²SCAN single point with independent-particle optics (4 atoms, 672 k-points, 336-point k-mesh for the optics, 59 bands, k·p interpolation between the k-points): 64 s on 4 vCPUs (AMD EPYC)."]}}